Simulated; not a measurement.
{"formula": "BiSn5Te4", "space_group": "I4/mmm", "property": "orbital make-up of the electronic states", "method": {"name": "r²SCAN+rVV10, with Löwdin's projections of the states", "program": "our DFT code", "known_error": "In our tests on 61 crystals, our DFT code and VASP agreed within 0.05 eV on a centre and 1 point on a share nine times in ten, but another choice of orbitals often changes a share by 10 to 60% of itself, and typically moves a centre by 0.1 eV, or by 0.3 for an early metal's d and 0.7 for a metal's p."}, "notes": ["Our DFT code projects the states on free atoms' orbitals, made orthogonal by Löwdin's method, and our own script averages over energy, so counts and shares are approximate.", "A shell's centre is the mean energy of the middle 80% of its filled states, over all its element's atoms, and its marks are the means around their 10% and 90% points. Its count includes its share of the bonds, so a formally empty shell has one too.", "Energies are from the Fermi level, and states are counted down to −17 eV. A shell may have gaps between its marks, so its centre is a mean and needn't be a level. Weight in a distant band can pull a mark far out, and the centre too.", "Densities of states are of both spins, and are converged to about 5%, except beside narrow peaks and in dips. Those at the Fermi level are averaged over about 0.1 eV, so beside a steep edge they take in its tail.", "The rest of the states lies in shells that aren't named, such as most elements' outer s, or in no orbital, as between the atoms.", "These states are calculated without spin–orbit coupling, which would split Bi 6p, Sn 5p and Te 5p."], "values": {"filled_shells": {"Bi 6s": {"electrons_per_atom": 1.8, "centre_eV": -10.8, "lower_mark_eV": -11.9, "upper_mark_eV": -6.0}, "Bi 6p": {"electrons_per_atom": 3.3, "centre_eV": -2.65, "lower_mark_eV": -7.1, "upper_mark_eV": -0.5}, "Sn 5s": {"electrons_per_atom": 1.8, "centre_eV": -6.45, "lower_mark_eV": -9.5, "upper_mark_eV": -1.2}, "Sn 5p": {"electrons_per_atom": 2.1, "centre_eV": null, "lower_mark_eV": null, "upper_mark_eV": -1.0}, "Te 5s": {"electrons_per_atom": 1.8, "centre_eV": -11.53, "lower_mark_eV": -12.4, "upper_mark_eV": -7.5}, "Te 5p": {"electrons_per_atom": 4.3, "centre_eV": -3.07, "lower_mark_eV": -6.6, "upper_mark_eV": -1.0}}, "states_at_the_fermi_level_per_eV_per_atom": 0.21, "mean_states_per_eV_per_atom_in_ranges_from_the_fermi_level": {"−1.5 to 0 eV": 0.46, "−0.3 to 0 eV": 0.28, "0 to 0.3 eV": 0.2, "0 to 1.5 eV": 0.39}, "shares_at_the_fermi_level_percent": {"Te 5p": 28, "Sn 5p": 25, "Bi 6p": 23, "Sn 5s": 19, "Te 5s": 2, "Bi 6s": 1, "the rest": 3}, "states_at_the_fermi_level_per_eV_per_atom_of_its_element": {"Bi 6s": 0.031, "Bi 6p": 0.47, "Sn 5s": 0.077, "Sn 5p": 0.1, "Te 5s": 0.009, "Te 5p": 0.14}}, "structure": {"cell": {"a": 4.445, "c": 31.797}, "sites": [["Bi", "2a", 0, 0, 0], ["Sn", "2b", 0, 0, 0.5], ["Sn", "4e", 0, 0, 0.0999], ["Sn", "4e", 0, 0, 0.2995], ["Te", "4e", 0, 0, 0.2003], ["Te", "4e", 0, 0, 0.4002]], "relaxed_in": "r²SCAN+rVV10", "starting_structure": "a calculated one from the Alexandria database"}, "ground_state": {"method": "r²SCAN+rVV10", "program": "our DFT code", "energy_above_hull_meV_per_atom": 28, "magnetic_order": "none"}, "notes_on_the_results": {"notes": ["Part of Sn 5p lies far down, among the s bands, which pull its lower mark down to −10.6 eV, and can pull its centre too, which comes out at −3.68 eV, so neither is given as a value.", "Within 1.5 eV of the Fermi level the density of states, per eV and atom and averaged over about 0.1 eV, is highest (0.75) at +1.15 eV. Within 1.5 eV of the Fermi level it is lowest (0.043) at +0.60 eV."]}, "run_times": {"this_property": ["Our DFT code, r²SCAN+rVV10 single point with density of states (10 atoms, 8×8×8 k-mesh, 15×15×15 k-mesh for the density of states): 43 s on 16 vCPUs (AMD EPYC)."]}}